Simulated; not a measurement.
{"material": "amorphous SiO₂/largely crystalline HfO₂ with an oxide layer of 75% B and 25% Sm", "family": "dipole layers between amorphous silica and largely crystalline hafnia", "design": {"dopant": "Sm", "codopant": "B", "share": 75}, "added_cations_1e14_per_cm2": {"B": 5.44, "Sm": 1.81}, "method": "Learned potentials made this structure. NEP89 quenched the two films, and PET-MAD relaxed them, and then, with every mass set to 25 u, melted the middle of the stack at 5000 K, held it at 3200 K for 4.5 ps, cooled it to 1400 K in 9 ps and then to 100 K, and relaxed it. r²SCAN in our DFT code at 500 eV (PAW, Γ point, dipole correction) then relaxed it for up to 12 steps, towards 0.12 eV/Å. Atoms tagged 0 stayed where the potentials put them, and those tagged 2 moved as one body. The undoped stacks' and crystalline oxides' values were calculated beforehand in our DFT code, with the same PAW files. A threshold shift is the vacuum step of a blank, which is the same stack with a layer of HfO₂, less this stack's. The learned potential is poor for open 4f shells, so it melted Y in place of Sm, and only the DFT relaxation tells the two apart. There Sm is trivalent, with its 4f electrons held in the core, so their levels are left out of the gap.", "check_against_measurements": "This method missed its check: for six elements, differences between mean shifts were 0.32 V off, where 0.25 was allowed and predicting no change gives 0.44. That supports a large change's direction, and not its size. The other quantities are unchecked. No measured shift was compared for B. No measured shift was compared for Sm.", "limits": "There is no silicon channel, gate metal or fixed charge, and the layer was put at the interface by hand. The potentials have no explicit long-range electrostatics. PET-MAD's energies favour large dipoles more than r²SCAN's do, so it probably exaggerates differences between layers. The slab's free faces can set its gap. The melt's height is fixed by an assumed volume for each oxide, which the added thickness mostly repeats.", "note": "This is one small glass. Its step scatters from glass to glass by 0.6 to 1.2 V, depending on the layer, so only the mean of many is a prediction. A state's shares are as our DFT code divides it among the atoms, and another division would give other shares.", "caution": "Some of these results are doubtful; see the notes after them.", "zero_of_the_shifts": "The blank only adds HfO₂ to HfO₂, which should shift nothing, yet its vacuum step lies 0.26 ± 0.05 V from that of the stack with no layer, for an unknown cause. So the zero of these shifts is unsure by about that much, and those from the blank were mostly more negative than the measured ones. This layer's mean shift is negative from the blank and positive from the stack with no layer, so the calculation doesn't show which way it moves a threshold.", "threshold_shift_of_all_cells_V": {"mean": -0.208, "standard_error": 0.078, "cells": 127, "mean_from_the_stack_with_no_layer": 0.052}, "r2SCAN": {"vacuum_step_hafnia_less_silica_eV": -1.377, "slab_gap_eV": 4.176, "highest_filled_state_shares": {"O": 0.95, "Si": 0.0, "Hf": 0.05, "B": 0.0, "Sm": 0.0}, "lowest_empty_state_shares": {"O": 0.39, "Si": 0.0, "Hf": 0.61, "B": 0.0, "Sm": 0.0}, "threshold_shift_V": 0.361, "largest_force_left_eV_per_angstrom": 0.684, "dopants": {"B": {"effective_coordination_number": 2.99, "oxygen_bond_angstrom": 1.373, "share_of_its_oxygens_on_Si": 0.12, "share_of_its_oxygens_on_Hf": 0.69}, "Sm": {"effective_coordination_number": 6.37, "oxygen_bond_angstrom": 2.375, "share_of_its_oxygens_on_Si": 0.38, "share_of_its_oxygens_on_Hf": 0.62}}, "Si_O_Si_bridges": 44, "oxygens_on_one_Si": 8, "O_O_bonds": 0}, "structure_from_the_learned_potentials": {"cell_angstrom": [10.5, 10.5, 29.0], "elements": "O Si O O O Si Si Si Si O O Si O O O O Si O O O O O O Si O Si O O O O O Si O O O O Si O O Si O O Si O Si Si O O O Si Si Si Si O Si Si O Si O O O Si Si O O O O O O O O O O Hf O O O Hf Hf Hf O O O Hf O O O O Hf Hf Hf Hf O Hf Hf O O O O O Hf Hf O O O Hf Hf Hf O O O O O O O Hf O O O O O O O Hf O O Hf Hf Hf O O Hf O O O O Hf O O O O O O Hf B Sm B O O O O O O B O O O O B O B Sm O B", "tags": "10011101111111000001100011010111011110101011100001010001110100000111000122221112212121111111212211222121222122221112111221121212211122112211221211111111111111111111", "positions_angstrom": [[4.152, 9.407, 12.228], [4.524, 10.298, 6.062], [1.972, 4.996, 6.608], [3.08, 10.348, 10.092], [1.893, 5.341, 10.899], [3.841, 2.42, 12.052], [3.104, 3.962, 7.179], [1.808, 6.006, 12.403], [5.486, 8.928, 11.454], [0.838, 8.46, 10.445], [1.543, 4.83, 13.496], [0.523, 8.619, 12.014], [2.87, 1.198, 12.507], [7.365, 2.93, 10.641], [4.598, 0.019, 7.7], [3.506, 0.895, 5.399], [0.924, 6.164, 7.074], [7.426, 4.479, 6.455], [9.435, 8.549, 8.772], [1.04, 0.767, 16.24], [6.654, 9.356, 12.427], [1.912, 10.171, 7.004], [0.801, 6.593, 8.643], [9.848, 1.529, 6.406], [0.691, 7.164, 12.707], [8.468, 6.093, 11.832], [3.828, 8.836, 5.838], [7.92, 1.03, 12.283], [4.62, 3.964, 6.511], [3.431, 5.091, 15.348], [4.509, 5.023, 10.995], [10.35, 7.499, 9.585], [3.237, 8.404, 8.357], [5.302, 1.811, 11.745], [5.41, 7.35, 11.239], [3.772, 3.447, 13.304], [2.911, 10.264, 11.723], [7.57, 10.186, 7.656], [6.797, 3.091, 13.397], [2.565, 8.672, 6.882], [9.557, 9.404, 12.238], [9.697, 3.078, 6.813], [6.857, 2.266, 12.049], [3.263, 6.653, 12.646], [4.736, 6.19, 12.101], [2.15, 1.126, 6.282], [9.974, 0.565, 7.72], [9.91, 5.659, 6.69], [6.497, 2.114, 7.043], [3.167, 4.511, 10.249], [7.138, 0.727, 6.472], [9.247, 0.502, 11.524], [8.919, 4.444, 7.161], [8.658, 4.427, 8.78], [4.135, 9.626, 8.985], [7.332, 4.278, 9.744], [5.467, 9.421, 9.885], [2.697, 4.078, 14.352], [6.092, 4.233, 8.658], [1.624, 9.655, 12.523], [2.488, 2.455, 7.178], [8.942, 10.105, 8.538], [6.124, 3.7, 7.114], [1.508, 7.546, 6.4], [8.492, 1.073, 5.627], [7.322, 5.474, 10.835], [8.829, 0.236, 10.005], [9.491, 6.703, 10.694], [3.309, 4.565, 8.644], [6.03, 0.002, 5.526], [0.724, 1.404, 5.549], [3.098, 2.966, 10.719], [3.757, 2.541, 21.783], [5.507, 3.658, 22.064], [0.26, 5.068, 21.582], [5.5, 5.028, 23.533], [7.024, 6.696, 18.264], [7.047, 10.433, 19.532], [7.41, 5.03, 19.32], [7.26, 1.074, 23.174], [7.257, 10.318, 21.592], [0.55, 1.616, 18.687], [2.006, 10.278, 23.546], [3.703, 4.836, 19.422], [7.254, 7.792, 21.775], [5.51, 9.036, 19.963], [1.96, 9.566, 19.835], [8.185, 4.94, 14.891], [0.301, 5.084, 19.417], [3.872, 0.047, 19.36], [9.204, 2.527, 18.232], [1.831, 2.421, 17.304], [3.745, 5.068, 21.583], [8.011, 9.186, 13.829], [9.01, 3.656, 22.067], [9.004, 5.031, 23.534], [3.16, 1.59, 18.353], [5.55, 4.262, 19.864], [9.012, 10.279, 23.544], [5.507, 10.279, 23.547], [5.504, 8.909, 22.074], [5.468, 8.121, 17.732], [3.754, 10.317, 21.59], [7.224, 9.27, 17.866], [0.259, 2.541, 21.785], [3.75, 6.32, 23.168], [2.007, 3.659, 22.071], [0.14, 10.372, 19.504], [0.259, 10.319, 21.586], [0.253, 7.793, 21.778], [5.511, 2.221, 23.594], [1.999, 7.472, 23.598], [9.107, 3.807, 19.934], [4.153, 9.551, 17.729], [5.594, 1.153, 19.464], [3.758, 1.072, 23.174], [8.611, 1.545, 16.514], [7.195, 0.327, 15.035], [4.05, 6.74, 18.595], [2.01, 2.221, 23.601], [5.505, 7.469, 23.596], [9.179, 4.858, 12.654], [7.893, 7.978, 15.374], [7.252, 6.322, 23.163], [7.671, 3.776, 17.792], [7.25, 5.067, 21.578], [6.697, 6.377, 14.89], [9.005, 8.909, 22.07], [0.259, 1.07, 23.174], [9.463, 0.039, 14.77], [0.296, 3.897, 17.767], [8.783, 7.894, 18.105], [7.261, 2.542, 21.78], [9.0, 7.471, 23.595], [5.365, 7.349, 15.986], [0.998, 8.895, 15.881], [2.003, 8.909, 22.071], [3.752, 7.792, 21.784], [10.431, 7.134, 17.17], [2.022, 3.858, 19.95], [2.004, 5.029, 23.544], [9.008, 2.222, 23.601], [9.064, 8.976, 19.861], [0.253, 6.323, 23.168], [4.297, 4.643, 16.326], [7.16, 3.053, 15.481], [0.53, 10.014, 16.522], [8.733, 1.068, 19.487], [9.519, 3.124, 14.308], [2.005, 2.887, 15.211], [2.302, 7.447, 17.118], [5.618, 5.845, 13.369], [5.632, 4.606, 16.082], [2.701, 6.942, 18.284], [10.162, 9.744, 17.599], [1.912, 6.319, 19.213], [9.188, 6.286, 19.369], [7.994, 7.143, 12.964], [1.023, 7.776, 16.702], [0.01, 1.348, 11.913], [9.0, 4.317, 13.912], [0.511, 1.563, 14.009], [3.639, 4.155, 17.481], [8.424, 0.61, 15.502]]}, "structure_after_r2SCAN": {"cell_angstrom": [10.5, 10.5, 29.0], "elements": "O Si O O O Si Si Si Si O O Si O O O O Si O O O O O O Si O Si O O O O O Si O O O O Si O O Si O O Si O Si Si O O O Si Si Si Si O Si Si O Si O O O Si Si O O O O O O O O O O Hf O O O Hf Hf Hf O O O Hf O O O O Hf Hf Hf Hf O Hf Hf O O O O O Hf Hf O O O Hf Hf Hf O O O O O O O Hf O O O O O O O Hf O O Hf Hf Hf O O Hf O O O O Hf O O O O O O Hf B Sm B O O O O O O B O O O O B O B Sm O B", "tags": "10011101111111000001100011010111011110101011100001010001110100000111000122221112212121111111212211222121222122221112111221121212211122112211221211111111111111111111", "positions_angstrom": [[4.329, 9.408, 12.238], [4.524, 10.298, 6.062], [1.972, 4.996, 6.608], [3.112, 10.313, 10.113], [1.962, 5.249, 10.916], [3.984, 2.348, 11.929], [3.104, 3.962, 7.179], [1.928, 5.987, 12.378], [5.654, 8.909, 11.436], [0.895, 8.464, 10.421], [1.721, 4.858, 13.53], [0.609, 8.588, 11.996], [2.996, 1.156, 12.459], [7.418, 2.84, 10.547], [4.598, 0.019, 7.7], [3.506, 0.895, 5.399], [0.924, 6.164, 7.074], [7.426, 4.479, 6.455], [9.435, 8.549, 8.772], [1.76, 0.491, 15.894], [6.887, 9.233, 12.386], [1.912, 10.171, 7.004], [0.801, 6.593, 8.643], [9.848, 1.529, 6.406], [0.793, 7.122, 12.654], [8.621, 5.942, 11.736], [3.828, 8.836, 5.838], [8.041, 1.011, 12.294], [4.62, 3.964, 6.511], [3.825, 5.02, 15.144], [4.588, 5.015, 10.914], [10.383, 7.529, 9.562], [3.237, 8.404, 8.357], [5.428, 1.692, 11.69], [5.541, 7.332, 11.206], [3.941, 3.464, 13.083], [3.042, 10.186, 11.731], [7.57, 10.186, 7.656], [6.916, 3.116, 13.276], [2.565, 8.672, 6.882], [9.606, 9.276, 12.22], [9.697, 3.078, 6.813], [6.969, 2.207, 11.982], [3.385, 6.653, 12.568], [4.855, 6.159, 12.031], [2.15, 1.126, 6.282], [9.974, 0.565, 7.72], [9.91, 5.659, 6.69], [6.497, 2.114, 7.043], [3.235, 4.464, 10.232], [7.138, 0.727, 6.472], [9.288, 0.366, 11.501], [8.919, 4.444, 7.161], [8.658, 4.427, 8.78], [4.135, 9.626, 8.985], [7.344, 4.22, 9.718], [5.493, 9.41, 9.868], [2.948, 4.059, 14.21], [6.092, 4.233, 8.658], [1.747, 9.589, 12.542], [2.488, 2.455, 7.178], [8.942, 10.105, 8.538], [6.124, 3.7, 7.114], [1.508, 7.546, 6.4], [8.492, 1.073, 5.627], [7.383, 5.375, 10.85], [8.746, 0.157, 10.016], [9.531, 6.706, 10.641], [3.309, 4.565, 8.644], [6.03, 0.002, 5.526], [0.724, 1.404, 5.549], [3.238, 2.886, 10.603], [4.504, 2.421, 21.334], [6.254, 3.538, 21.616], [1.007, 4.948, 21.134], [6.247, 4.909, 23.084], [7.66, 6.504, 17.628], [7.879, 10.238, 19.102], [8.11, 4.96, 18.872], [8.007, 0.955, 22.725], [8.005, 10.198, 21.143], [1.236, 1.426, 18.311], [2.753, 10.159, 23.097], [4.427, 4.682, 19.014], [8.001, 7.672, 21.326], [6.28, 8.849, 19.47], [2.707, 9.369, 19.421], [8.633, 4.767, 14.672], [1.039, 5.102, 18.905], [4.647, -0.138, 18.939], [9.929, 2.43, 17.953], [2.514, 2.242, 17.029], [4.492, 4.949, 21.134], [8.143, 8.942, 13.95], [9.758, 3.537, 21.618], [9.751, 4.912, 23.085], [3.888, 1.388, 17.999], [6.282, 4.129, 19.434], [9.759, 10.159, 23.095], [6.254, 10.16, 23.098], [6.252, 8.79, 21.625], [6.261, 8.09, 17.227], [4.501, 10.197, 21.141], [8.01, 9.144, 17.4], [1.006, 2.422, 21.336], [4.498, 6.2, 22.719], [2.755, 3.539, 21.622], [0.86, 10.132, 19.084], [1.006, 10.199, 21.137], [1.0, 7.673, 21.329], [6.258, 2.102, 23.145], [2.747, 7.352, 23.149], [9.845, 3.773, 19.518], [4.839, 9.37, 17.279], [6.395, 0.938, 18.929], [4.506, 0.952, 22.725], [9.303, 1.35, 16.304], [7.626, 0.219, 15.057], [4.936, 6.505, 17.991], [2.757, 2.102, 23.152], [6.252, 7.349, 23.147], [9.468, 4.711, 12.411], [8.976, 7.602, 15.352], [7.999, 6.202, 22.714], [8.331, 3.615, 17.439], [7.997, 4.948, 21.13], [7.092, 6.08, 14.608], [9.752, 8.79, 21.621], [1.006, 0.951, 22.725], [9.836, -0.298, 14.62], [0.995, 3.765, 17.408], [9.508, 7.651, 17.296], [8.008, 2.423, 21.331], [9.748, 7.352, 23.146], [6.549, 7.965, 15.198], [1.708, 8.624, 15.459], [2.75, 8.79, 21.622], [4.5, 7.673, 21.335], [11.392, 6.799, 16.872], [2.726, 3.748, 19.501], [2.751, 4.91, 23.096], [9.756, 2.102, 23.152], [9.761, 8.891, 19.499], [1.0, 6.204, 22.719], [4.746, 4.524, 16.028], [7.6, 2.764, 15.344], [1.268, 9.738, 16.133], [9.488, 0.961, 19.174], [9.777, 2.891, 14.018], [2.359, 2.798, 15.008], [3.19, 7.293, 16.624], [5.733, 5.727, 13.278], [6.086, 4.653, 15.816], [3.588, 6.771, 17.784], [10.885, 9.452, 17.186], [2.809, 6.203, 18.77], [9.844, 6.173, 18.794], [8.121, 6.905, 12.95], [1.872, 7.522, 16.288], [0.138, 1.133, 11.698], [9.354, 4.127, 13.661], [0.904, 1.332, 13.789], [4.195, 3.856, 17.118], [8.944, 0.38, 15.408]]}, "notes_on_the_results": {"known_limit": "Where our DFT code holds a lanthanide's 4f shell in the core, it uses pslibrary's PAW files with an added f projector. That projector was set by agreement with VASP, so a repeat in VASP isn't wholly independent. "}, "run_times": ["melt and quench of 2 cells with the learned potential PET-MAD, 64 runs (164 atoms): 2,184 to 7,458 s each on 4 vCPUs (AMD EPYC, Intel Xeon).", "r²SCAN relaxation in our DFT code, 128 runs (164 atoms): 127 to 865 s each on 16 vCPUs (AMD EPYC, Intel Xeon).", "HSE06 single point in our DFT code, 4 runs (164 atoms): 640 to 742 s each on 16 vCPUs (AMD EPYC, Intel Xeon)."]}